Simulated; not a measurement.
{"fragment": "MoO2I", "formula": "MoO2I", "face": "tetragonal MoSi₂(110)", "about": "Part of a network of reactions for the thermal atomic layer deposition of MoSi2 on itself. The slab was cut from the crystal at rev-vdW-DF2's lattice (a = 3.215, c = 7.867 Å), and is 6.8 Å thick, with its lowest 50% of atoms held and Mo and Si outermost. In rev-vdW-DF2 its surface energy is 8% above that of the lowest face that was tried, (112), at chemical potentials midway between those of the film's equilibria with its two neighbouring solids. In rev-vdW-DF2's tests of this slab with Cl, CO and an adatom, a finer k-mesh than the energies' moved an energy of adsorption by up to 0.005 eV (0.2%), a wider cell (where the site was the same) by 0.007 eV (0.3%), and more held layers by 0.04 eV (2.1%), where the percentages are of those energies' mean size. The film is taken to be this form of the crystal, though it may grow in another, or be amorphous.", "method": "Plane-wave PAW DFT. rev-vdW-DF2 made the structures and vibrations, from starts that learned potentials proposed, and r²SCAN+rVV10, optB88-vdW and RPBE are single points on those structures. optB88-vdW is close kin to rev-vdW-DF2, so their agreement shows little, and RPBE has no dispersion, so it binds large fragments too weakly. A star marks what is adsorbed. Each fragment is alone in its cell on a clean face, where a film that grows is crowded and rough. Energies are electronic, with no zero-point energy unless they say so. The slab is Mo28Si56, with its lowest 42 atoms held, in a cell of 1.25 nm² by 22.5 Å, with a dipole correction. Its k-mesh is 2×2 shifted for structures and 3×3 for energies, which are extrapolated from a Gaussian smearing of 0.2 eV. Each energy had a search for lower electronic states. rev-vdW-DF2's also tested for a magnet, and the other methods have spin only where it found one. Free molecules and solids were relaxed in rev-vdW-DF2 too, in cells and meshes of their own, and each method has one cutoff for them and the slab. Atoms count as bonded within 1.22 times the sum of their covalent radii plus 0.1 Å, and hollows of different stacking aren't told apart. Wavenumbers are with the slab held still, so by the reduced mass the stretch of a bond to one of its atoms is too low, by up to about half where that atom is much the lighter.", "search": "The learned potential PET-MAD relaxed 112 starts, which were made by docking it at random sites. It then tried 64 changes to the lowest. Another learned potential relaxed 144 more starts. DFT relaxed 5 of the proposed structures.", "known_errors": ["Against 9 binding energies of H, O and small molecules on Ru, Rh and Ir, derived from measurements, the mean absolute error was 0.33 eV (29% of the mean size) in rev-vdW-DF2, 0.49 (43%) in r²SCAN+rVV10, 0.33 (29%) in optB88-vdW and 0.29 (25%) in RPBE. In rev-vdW-DF2, all of them were too strong. RPBE's error is mostly that of NH₃ and two alkanes, which it binds too weakly or not at all. In rev-vdW-DF2, 7 differences between them of over 0.2 eV (0.61 on average) were 25% off, and 100% had the right sign. So rev-vdW-DF2 missed our pass mark (0.2 eV and 25%, with differences under 50% off and 85% right in sign). Trends between faces are barely tested. No measured case had a halogen, a precursor or a large ligand, or was on Mo or a compound.", "In all 26 whole reactions that were checked against tabulated enthalpies (of metal halides, carbonyls and RuO₄), all four methods put the way from the gaseous precursor to the film too far uphill, by a mean 1.6 to 1.9 eV a molecule (47% to 57% of the mean size). Their spread doesn't show this error, and how it's shared among the steps is unknown.", "A random 75 early fragments were searched again, about three times as hard and from another seed. In rev-vdW-DF2 that found a state over 0.1 eV lower (3% of a mean formation energy) in 6 of them, by at most 0.8 eV. The larger ones among them had had about 50 to 65 starts on PET-MAD, where later ones have 112."], "first_starts_that_became_something_else_on_PET-MAD": {"MoOI* + O*": 2}, "adsorption_energy_eV": {"reaction": "MoO2I(g) → MoO2I*", "unpaired_electrons_in_the_gas": 1, "rev-vdW-DF2": -4.93, "r²SCAN+rVV10": -5.0, "optB88-vdW": -4.87, "RPBE": -3.32, "range": "1.68 eV, 37% of their mean size (0.13 eV without RPBE)", "signs": "agree"}, "formation_energy_eV": {"reaction": "Mo(solid) + HI(g) + 2 H2O(g) → MoO2I* + 2.5 H2(g)", "rev-vdW-DF2": -3.17, "r²SCAN+rVV10": -3.1, "optB88-vdW": -3.43, "RPBE": -2.06, "range": "1.37 eV, 47% of their mean size (0.33 eV without RPBE)", "signs": "agree"}, "desorption": {"about": "Whole, by detailed balance with an ideal gas, assuming that every collision sticks with no barrier, on 15 sites a nm². It may react sooner. The adsorbate's atoms vibrate harmonically on a rigid slab, with imaginary modes and those under 50 cm⁻¹ raised to that, which understates the entropy of what is loosely bound.", "°C": [200, 300, 400], "rev-vdW-DF2_zero_point_change_on_adsorbing_eV": 0.02, "free_energy_of_adsorption_at_10_Pa_eV": {"rev-vdW-DF2": [-3.43, -3.13, -2.84], "r²SCAN+rVV10": [-3.51, -3.21, -2.91], "optB88-vdW": [-3.38, -3.08, -2.78], "RPBE": [-1.83, -1.53, -1.23]}, "log10_rate_constant_per_s": {"rev-vdW-DF2": [-32.9, -23.9, -17.6], "r²SCAN+rVV10": [-33.6, -24.5, -18.2], "optB88-vdW": [-32.3, -23.4, -17.2], "RPBE": [-15.8, -9.8, -5.6], "range": [17.8, 14.7, 12.6], "range_without_RPBE": [1.3, 1.1, 1.0]}}, "in_rev-vdW-DF2": {"bonded": "Mo to 2 Mo and 2 Si; I to 1 Mo; O to 1 Mo (×2)", "bonds_to_the_slab_Å": {"Mo1–Si(s)": [2.39, 2.5], "Mo1–Mo(s)": [2.93, 2.93], "I2–Mo(s)": [3.0], "O3–Mo(s)": [2.08], "O4–Mo(s)": [2.08]}, "own_bonds_Å": {"Mo1–I2": 2.88, "Mo1–O3": 1.86, "Mo1–O4": 1.85}, "bader_charge_e": -1.18, "bader_charges_e": {"Mo1": 1.16, "I2": -0.37, "O3": -0.98, "O4": -0.98}, "work_function_eV": {"clean": 4.45, "with_it": 4.82}, "d_band_centre_of_the_bonded_atoms_when_clean_eV": -0.11, "largest_move_of_a_slab_atom_Å": 0.18, "wavenumbers_cm-1": "41 66 88 134 141 163 174 232 324 380 650 675", "poses_and_their_eV_above_it_on_the_structures_mesh": [["Mo to 2 Mo and 2 Si; I to 1 Mo; O to 1 Mo (×2)", 0.0], ["Mo to 2 Mo and 2 Si; I to 1 Mo; O to 1 Mo (×2)", 0.04], ["Mo to 2 Mo and 2 Si; I to 1 Mo; O to 1 Mo", 0.29], ["Mo to 2 Mo and 2 Si; I to 1 Mo; O to 1 Mo", 0.5]], "structure_Å": "Mo1 0.00 0.00 1.90; I2 2.72 -0.54 2.70; O3 -0.88 -1.63 2.05; O4 -0.21 1.84 2.05; Si(s) 1.24 -0.24 -0.13; Si(s) -1.51 0.29 -0.08; Mo(s) 0.28 2.26 0.07; Mo(s) -0.58 -2.21 0.07; Mo(s) 3.72 -0.72 -0.11"}, "run_times": ["a search for a fragment's poses with the learned potential PET-MAD (88 atoms): 470 s on 16 vCPUs (AMD EPYC).", "relaxations with a learned potential, and not DFT (88 atoms): 20 s on one shared H100.", "rev-vdW-DF2 relaxation of a slab, 6 runs (84 to 88 atoms): 23 to 215 s each on 16 vCPUs (AMD EPYC, Intel Xeon).", "rev-vdW-DF2 single point on a slab, with a search for lower electronic states, 3 runs (84 to 88 atoms): 35 to 1,129 s each on 16 vCPUs (AMD EPYC, Intel Xeon).", "r²SCAN+rVV10 single point on a slab, with a search for lower electronic states, 2 runs (84 to 88 atoms): 251 to 428 s each on 16 vCPUs (Intel Xeon).", "optB88-vdW single point on a slab, with a search for lower electronic states, 2 runs (84 to 88 atoms): 32 to 63 s each on 16 vCPUs (AMD EPYC, Intel Xeon).", "RPBE single point on a slab, with a search for lower electronic states, 2 runs (84 to 88 atoms): 68 to 101 s each on 16 vCPUs (Intel Xeon).", "rev-vdW-DF2 force constants of an adsorbate by finite differences in the DFT code (88 atoms): 412 s on 16 vCPUs (Intel Xeon)."]}